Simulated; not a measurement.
{"formula": "K3AgS2", "space_group": "R-3c", "property": "band gap under pressure", "method": {"name": "r²SCAN+rVV10, from cells of slightly less and more volume with the shape and atoms relaxed, at 0 K", "program": "dft", "known_error": "In our tests of r²SCAN on nine mostly stiff crystals without moments, the gap's dE/d ln V was on average 1.0 eV from the measured one and its dE/dP 7 meV per GPa, though a soft crystal's error per GPa can be many times that."}, "notes": ["The remaining notes are on the crystal's structure and ground state.", "r²SCAN+rVV10 puts Cu's and Ag's filled d levels too high, so such a compound's gap is typically 0.6 to 1.1 eV too narrow, and can close."], "values": {"gap_slope_with_pressure_meV_per_GPa": 125, "gap_slope_with_log_volume_eV": -2.81, "least_direct_gap_slope_with_log_volume_eV": -2.57, "hydrostatic_bulk_modulus_GPa": 22.5}, "structure": {"cell": {"a": 8.486, "c": 17.916}, "sites": [["K", "18e", 0.2776, 0, 0.25], ["Ag", "6b", 0, 0, 0], ["S", "12c", 0, 0, 0.1304]], "relaxed_in": "r²SCAN+rVV10", "starting_structure": "a calculated one, made by putting other elements into a structure from the Materials Project or the Crystallography Open Database and relaxing it with the learned potential PET-OMat"}, "ground_state": {"method": "r²SCAN+rVV10", "program": "dft", "energy_above_hull_meV_per_atom": 0, "band_gap_eV": 2.71, "magnetic_order": "none"}, "notes_on_the_results": {"notes": ["With 2% less and more volume (steps of 0.02 in ln V), and the shape and atoms relaxed, the pressure changes by +0.47 and −0.43 GPa, which is a bulk modulus of 22.5 GPa. Each 1% of volume changes a by 0.41% and c by 0.17%.", "The r²SCAN+rVV10 gap changes by +57 meV when squeezed and by −56 meV when stretched, so dE/d ln V is −2.81 eV and dE/dP is 125.2 meV per GPa.", "The least direct gap changes by +52 meV when squeezed and by −51 meV when stretched, so its dE/d ln V is −2.57 eV and its dE/dP is 114.5 meV per GPa."]}, "run_times": {"this_property": ["r²SCAN+rVV10 relaxation in a fixed cell, 5 runs (12 atoms, 5×5×5 k-mesh): from 9 s (1 step) to 23 s (3 steps) on 16 vCPUs (Intel Xeon), summing to 73 s.", "r²SCAN+rVV10 single point with band energies, 3 runs (12 atoms, 3×3×3 k-mesh, bands at 14 k-points): 16 s each on 4 vCPUs (Intel Xeon), summing to 48 s.", "Together these used 23 vCPU-minutes."]}}